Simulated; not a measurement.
{"formula": "CrZn8", "space_group": "I4/mmm", "property": "electric field gradients and quadrupole couplings", "method": {"name": "r²SCAN", "program": "dft", "known_error": "In our tests on 74 crystals, none a known magnet or with a U, 83 quadrupole couplings lay typically 10% from the measured ones, but small ones can be far off, and in four salts with nearly degenerate d orbitals Fe's Mössbauer splittings were mostly 1.6 to 3 times too large."}, "notes": ["The gradients are for atoms at rest. Vzz is the tensor's principal value of largest size. A coupling is the size of eQVzz/h, for the isotope's tabulated quadrupole moment Q (Stone, IAEA, INDC(NDS)-0833, 2021). A site's number counts its element's sites in the structure's order.", "The gradients are those of the magnetic state, whose order, uneven filling of the orbitals or slight distortion can give a site a gradient or an asymmetry that the structure's symmetry forbids. Where it makes a site's atoms differ, the largest is given. An NQR line leaves out the hyperfine field of that order, which would split it.", "The remaining notes are on the crystal's structure and ground state.", "r²SCAN puts the magnetic metals Cr, Fe and Co too low in energy beside many of their compounds, so one that has been made can seem unstable, most of all where that element is among its competing phases.", "r²SCAN can give a metal moments that are too large, or that the real one lacks, and can choose the wrong order."], "caution": "Some of these results are doubtful; see the notes after them.", "structure": {"cell": {"a": 8.143, "c": 3.841}, "sites": [["Cr", "2a", 0, 0, 0], ["Zn", "8h", 0.3315, 0.3315, 0], ["Zn", "8i", 0.3354, 0, 0]], "relaxed_in": "r²SCAN", "starting_structure": "a calculated one from the Alexandria database"}, "values": {"sites": {"Cr": {"Vzz_1e21_V_per_m2": 0.22, "asymmetry": 0.0, "isotope": "53Cr", "quadrupole_coupling_size_MHz": 0.813, "highest_NQR_line_MHz": 0.407}, "Zn1": {"Vzz_1e21_V_per_m2": 1.35, "asymmetry": 0.12, "Vzz_axis": "at right angles to c", "isotope": "67Zn", "quadrupole_coupling_size_MHz": 3.98, "highest_NQR_line_MHz": 1.19}, "Zn2": {"Vzz_1e21_V_per_m2": -1.51, "asymmetry": 0.21, "Vzz_axis": "at right angles to c (along its bonds to Cr and Zn)", "isotope": "67Zn", "quadrupole_coupling_size_MHz": 4.46, "highest_NQR_line_MHz": 1.33}}}, "ground_state": {"method": "r²SCAN", "program": "dft", "energy_above_hull_meV_per_atom": 46, "magnetic_order": "ferromagnetic"}, "notes_on_the_results": {"notes": ["At Cr, a coarser mesh of k-points may change the gradient by up to a quarter, or by 0.04 × 10²¹ V/m² where it is small."]}, "run_times": {"this_property": ["r²SCAN single point with electric field gradients, 2 runs (9 atoms, spin-polarised): 33 s (1,536 k-points) and 69 s (3,000 k-points) on 16 vCPUs (AMD EPYC)."]}}